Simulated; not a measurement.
{"formula": "Y5Mn2C7", "space_group": "Cmmm", "property": "relaxed structure and formation energy", "method": {"name": "r²SCAN", "program": "dft", "known_error": "On magnetic metals in our tests, it missed measured formation enthalpies by 0.08 eV per atom and volumes by 2% on average. Its competing phases and elements may have used any of our builds. Put on one zero, their energies agreed within 0.13 meV per atom in nine of ten, but about one magnetic run in fifty ended in another state."}, "notes": ["A learned potential took the relaxation's first steps, and DFT finished it. No distortion of lower symmetry was looked for, except any that an order of spins or orbitals brings, so the crystal may be unstable against one.", "The hull is built from a list of measured and predicted phases of these elements, in the same method. Most of those were relaxed by a learned potential and then loosely by DFT, which in a few left the potential's cell as it was.", "In our tests the cohesive energies of 22 transition metals missed by 0.4 eV per atom on average, and a compound carries its elements' errors in proportion.", "The states at the Fermi level are averaged over about 0.1 eV.", "A label such as Y1 counts that element's sites, in the structure's order.", "The formation energy is relative to hcp Y (ferromagnetic in r²SCAN, unlike the real metal; the moments lower that metal by about 40 meV per Y atom), antiferromagnetic δ-Mn (lower in r²SCAN than its usual form) and graphite.", "Our list of phases has no other structure of this formula, so none was compared.", "r²SCAN can give a metal moments that are too large, or that the real one lacks, and can choose the wrong order."], "values": {"formation_energy_eV_per_atom": -0.375, "energy_above_hull_meV_per_atom": 61, "cohesive_energy_eV_per_atom": 6.11, "band_gap_eV": 0.0, "states_at_fermi_level_per_eV_per_atom": 0.15, "unenhanced_sommerfeld_coefficient_mJ_per_K2_per_mol_of_atoms": 0.35, "density_g_per_cm3": 5.34, "volume_Å3_per_atom": 14.19, "magnetic_order": "antiferromagnetic", "kind_of_order_is_decided_in_this_method": true, "net_moment_μB_per_formula_unit": 0.0, "dimensions_of_bonding": 3, "is_polar": false, "nearest_neighbours_Å": {"C–C": 1.34, "Mn–C": 2.05, "Y–C": 2.3}, "neighbours": {"Y1": "6 C (4 at 2.52 and 2 at 2.59 Å), 2 Mn at 3.04 Å and 10 Y (8 at 3.47 and 2 at 3.50 Å) [YC₆ octahedron]", "Y2": "5 C (1 at 2.30, 2 at 2.45 and 2 at 2.62 Å), 4 Mn (2 at 3.10 and 2 at 3.29 Å) and 6 Y at 3.26 to 3.50 Å [2 more C at 3.07 Å]", "Mn": "4 C (2 at 2.05 and 2 at 2.13 Å) and 9 Y (1 at 3.04, 4 at 3.10 and 4 at 3.29 Å)", "C1": "2 C at 1.34 Å (180° apart)", "C2": "2 Mn at 2.05 Å (180° apart) and 4 Y at 2.45 Å", "C3": "1 C at 1.34 Å and 5 Y (1 at 2.59 and 4 at 2.62 Å)", "C4": "2 Mn at 2.13 Å and 4 Y (2 at 2.30 and 2 at 2.52 Å)"}, "shortest_distances_of_other_pairs_Å": {"Mn–Mn": 3.5}, "lowest_mixture_of_other_formulas": [{"formula": "Y12Mn5C15", "space_group": "P-62m", "share_of_atoms": 0.643, "formation_energy_eV_per_atom": -0.444, "structure_is_from": "the Materials Project"}, {"formula": "Y4C7", "space_group": "P2_1/c", "share_of_atoms": 0.212, "formation_energy_eV_per_atom": -0.451, "structure_is_from": "the Materials Project"}, {"formula": "Y11Mn12C18", "space_group": "I-43m", "share_of_atoms": 0.145, "formation_energy_eV_per_atom": -0.371, "structure_is_by_analogy": true}], "energy_above_that_mixture_meV_per_atom": 61}, "structure": {"cell": {"a": 7.86, "b": 14.459, "c": 3.496}, "sites": [["Y", "2a", 0, 0, 0], ["Y", "8q", 0.2073, 0.3669, 0.5], ["Mn", "4i", 0, 0.2104, 0], ["C", "2b", 0.5, 0, 0], ["C", "4e", 0.25, 0.25, 0], ["C", "4g", 0.3294, 0, 0], ["C", "4j", 0, 0.1256, 0.5]], "relaxed_in": "r²SCAN", "before_relaxation": {"source": "a guess, made by putting other elements into a structure that a learned potential had relaxed, and scaling its cell", "space_group": "Cmmm", "cell": {"a": 7.931, "b": 14.557, "c": 3.387}, "sites": [["Y", "2a", 0, 0, 0], ["Y", "8q", 0.2048, 0.37, 0.5], ["Mn", "4i", 0, 0.2145, 0], ["C", "2b", 0.5, 0, 0], ["C", "4e", 0.25, 0.25, 0], ["C", "4g", 0.33, 0, 0], ["C", "4j", 0, 0.1274, 0.5]]}}, "notes_on_the_results": {"notes": ["Through its 6 C, Y1 shares edges with 10 Y and 2 Mn, and corners with 4 Mn. Through its 5 C, Y2 shares edges with 6 Y and 2 Mn, and corners with 5 Y (Y–C–Y 167 to 180°) and 2 Mn. Through its 4 C, Mn shares edges with 5 Y, and corners with 6 Y and 4 Mn (Mn–C–Mn 110 to 180°).", "Its electrons could fill whole bands, but these overlap the next by at least 1.50 eV."]}, "run_times": {"relaxation_and_ground_state": ["The learned potential PET-OMat, first guess at the structure, which DFT may not use (14 atoms): 12 s on 4 vCPUs (AMD EPYC).", "r²SCAN single point, 6 runs (14 atoms): from 11 s (192 k-points, light settings) to 22 s (150 k-points, spin-polarised, light settings) on 4 vCPUs (AMD EPYC), summing to 1.7 min.", "r²SCAN single point, 31 runs (spin-polarised): from 7 s (14 atoms, 192 k-points, light settings) to 46 s (56 atoms, 48 k-points, light settings) on 16 vCPUs (AMD EPYC), summing to 9.8 min.", "r²SCAN relaxation, 7 runs (spin-polarised): from 19 s (14 atoms, 216 k-points, 7 steps) to 59 s (28 atoms, 96 k-points, 9 steps) on 16 vCPUs (AMD EPYC), summing to 3.6 min.", "r²SCAN single point with band energies (14 atoms, 448 k-points, bands at 187 k-points, spin-polarised): 36 s on 16 vCPUs (AMD EPYC).", "Together these used 3.9 vCPU-hours."]}}